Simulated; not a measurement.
{"material": "amorphous La₀.₅Ta₀.₅O₁.₂₂N₀.₅₂ on 4H-SiC", "family": "amorphous insulators on GaN and silicon carbide", "design": {"channel": "4H-SiC", "host": "Ta", "guest": "La", "share": 0.5, "nitrogen": 0.3}, "what": "one cell of amorphous La₀.₅Ta₀.₅O₁.₂₂N₀.₅₂", "formula": "La17Ta17N18O41", "method": "Quenched from the melt with the learned potential PET-MAD, which also gave the vibrations, and relaxed with its cell in r²SCAN (our DFT code). The gap with vibrations is from one snapshot, so its difference from the gap at rest is noisy. A gap is at Γ. It passes over one filled level for every 20 anions, and up to as many empty ones that are spread over fewer than ten atoms. The optical permittivity is from r²SCAN in VASP.", "check_against_measurements": {"summary": "Barriers for holes were compared with 18 photoemission values from three groups, mostly of simple oxides on GaN. A change of insulator within one group's values was 0.63 eV off, against 1.03 eV for predicting no change, but among the metal oxides alone it was hardly better than predicting no change. Barriers for electrons failed the same check (1.6 eV off, no better than no change), and oxynitrides, the interface's own dipole and the other properties are unchecked.", "properties": {"barrier for holes": {"bar": "missed, with an error in a change of 0.63 eV, where 0.5 was allowed and predicting no change gives 1.03", "least_change_taken_as_resolved": "0.65 eV"}}, "failed": {"barrier for electrons": "an error in a change of 1.63 eV, against a bar of 0.50 and 1.60 for predicting no change"}}, "known_limit": "Against 12 measured cases on GaN and SiC, ten of this method's conduction edges were within about 0.8 eV, as often high as low. MgO's was about 3 eV too low, and that of an oxide of Al and Ti 1.5 eV too high. So a change in the barrier for electrons between insulators was no better than predicting none.", "caveats": ["By our own rule, a cell is partly crystallised if its cations' strongest Bragg peak is over half a perfect crystal's. Glassy ones have 0.15 to 0.4 of it, and some lie between.", "The hybrid's gaps of these glasses can miss those of real films by about 2 eV either way. Silica's is 9.9 eV against a measured 8.9 (Afanas'ev and Stesmans, 2000), and MgO's barriers on GaN are 2.3 eV for holes and 0.1 for electrons, against a measured 1.2 and 2.8 (Supardan and colleagues, 2019)."], "quench_ps": 14.4, "partly_crystallised": false, "density_g_cm3": 7.162, "optical_permittivity_zz": 4.874, "gap_ev": {"r2scan": 3.055, "hse06": 3.884, "dielectric_dependent_pbe0": 4.283, "dielectric_dependent_pbe0_with_vibrations": 3.876}, "cations": {"La": {"anions_around": 6.882, "median_bond_angstrom": 2.529}, "Ta": {"anions_around": 5.294, "median_bond_angstrom": 1.987}}, "largest_force_left_ev_angstrom": 0.05, "structure_from_learned_potential": {"lattice_angstrom": [[11.405, 0.0, 0.0], [0.0, 11.405, 0.0], [0.0, 0.0, 11.405]], "sites_fractional": [["O", 0.28, 0.1334, 0.1706], ["N", 0.5045, 0.139, 0.0556], ["Ta", 0.614, 0.2539, 0.1106], ["Ta", 0.3282, 0.0352, 0.4731], ["Ta", 0.6954, 0.304, 0.5532], ["Ta", 0.1724, 0.8249, 0.5485], ["O", 0.0557, 0.5137, 0.285], ["N", 0.4234, 0.106, 0.352], ["La", 0.9295, 0.6682, 0.6671], ["O", 0.2741, 0.3878, 0.8587], ["O", 0.2068, 0.3696, 0.1549], ["Ta", 0.3008, 0.5731, 0.5737], ["La", 0.3349, 0.6439, 0.8721], ["La", 0.7661, 0.944, 0.1249], ["O", 0.903, 0.663, 0.452], ["N", 0.9007, 0.0552, 0.3156], ["N", 0.7664, 0.2793, 0.3987], ["La", 0.0708, 0.1423, 0.5607], ["N", 0.1979, 0.5348, 0.6996], ["Ta", 0.4355, 0.0475, 0.1881], ["La", 0.6402, 0.7873, 0.8409], ["O", 0.3124, 0.4311, 0.4755], ["O", 0.2639, 0.6492, 0.0752], ["O", 0.532, 0.3358, 0.2262], ["O", 0.6626, 0.9867, 0.7771], ["O", 0.4407, 0.814, 0.8473], ["O", 0.0288, 0.2607, 0.3806], ["La", 0.1284, 0.9801, 0.2063], ["N", 0.669, 0.4961, 0.5118], ["N", 0.6697, 0.7811, 0.0472], ["O", 0.8436, 0.8397, 0.7579], ["N", 0.7681, 0.1748, 0.1395], ["O", 0.8514, 0.2722, 0.892], ["O", 0.7341, 0.6035, 0.771], ["Ta", 0.9036, 0.1898, 0.0234], ["Ta", 0.0499, 0.6618, 0.3593], ["La", 0.3699, 0.9853, 0.7787], ["La", 0.3683, 0.3151, 0.6773], ["N", 0.7389, 0.1556, 0.6237], ["N", 0.3125, 0.8634, 0.4314], ["N", 0.1693, 0.6561, 0.4737], ["Ta", 0.4588, 0.8088, 0.527], ["O", 0.8565, 0.0411, 0.9609], ["La", 0.5024, 0.4514, 0.3832], ["Ta", 0.8871, 0.231, 0.2966], ["O", 0.9669, 0.5028, 0.7812], ["O", 0.6384, 0.342, 0.9776], ["O", 0.2792, 0.1894, 0.5435], ["O", 0.7398, 0.5376, 0.1027], ["N", 0.4638, 0.9743, 0.5733], ["O", 0.0553, 0.1274, 0.0605], ["Ta", 0.7996, 0.9868, 0.6761], ["La", 0.0429, 0.9362, 0.8657], ["O", 0.0694, 0.3624, 0.9582], ["O", 0.2122, 0.0515, 0.8809], ["N", 0.7797, 0.9162, 0.5232], ["O", 0.6596, 0.3784, 0.7155], ["N", 0.1229, 0.7522, 0.2358], ["O", 0.0795, 0.7964, 0.6835], ["O", 0.1133, 0.2898, 0.6995], ["O", 0.5656, 0.8367, 0.4028], ["La", 0.6165, 0.0524, 0.4308], ["O", 0.3253, 0.7448, 0.6358], ["O", 0.155, 0.76, 0.9056], ["La", 0.3382, 0.7261, 0.2604], ["Ta", 0.0561, 0.438, 0.126], ["N", 0.0047, 0.5793, 0.0442], ["O", 0.9531, 0.0447, 0.6985], ["O", 0.8209, 0.815, 0.2839], ["O", 0.5907, 0.7143, 0.6103], ["O", 0.0153, 0.864, 0.0599], ["Ta", 0.1043, 0.7129, 0.0596], ["N", 0.9315, 0.3285, 0.1531], ["La", 0.2384, 0.2708, 0.3306], ["N", 0.0474, 0.8667, 0.4407], ["Ta", 0.114, 0.4183, 0.7959], ["O", 0.4479, 0.1763, 0.7912], ["O", 0.5406, 0.2757, 0.515], ["O", 0.5288, 0.6005, 0.9522], ["O", 0.5418, 0.6248, 0.2441], ["Ta", 0.6118, 0.6335, 0.09], ["La", 0.6983, 0.6867, 0.4009], ["Ta", 0.6133, 0.5415, 0.6627], ["La", 0.2442, 0.2234, 0.9895], ["N", 0.4457, 0.5232, 0.6701], ["La", 0.819, 0.4723, 0.9274], ["O", 0.4211, 0.6443, 0.4463], ["O", 0.5935, 0.9996, 0.2323], ["O", 0.3476, 0.909, 0.1644], ["O", 0.2124, 0.9812, 0.6161], ["La", 0.6462, 0.1909, 0.8267], ["O", 0.1782, 0.074, 0.3834], ["Ta", 0.8928, 0.9103, 0.3975]]}, "structure_after_r2scan": {"lattice_angstrom": [[11.313, 0.225, 0.211], [0.225, 11.533, -0.151], [0.211, -0.151, 11.287]], "sites_fractional": [["O", 0.2903, 0.1325, 0.1639], ["N", 0.5232, 0.1263, 0.0461], ["Ta", 0.6174, 0.2351, 0.1277], ["Ta", 0.3158, 0.0331, 0.4768], ["Ta", 0.6894, 0.3042, 0.5616], ["Ta", 0.1672, 0.8282, 0.5532], ["O", 0.0264, 0.549, 0.2523], ["N", 0.4115, 0.0963, 0.3548], ["La", 0.9379, 0.6564, 0.6617], ["O", 0.273, 0.4084, 0.8818], ["O", 0.1901, 0.3664, 0.1603], ["Ta", 0.2893, 0.5752, 0.5705], ["La", 0.3544, 0.6339, 0.8688], ["La", 0.7914, 0.9484, 0.1188], ["O", 0.8998, 0.6633, 0.4564], ["N", 0.9115, 0.0505, 0.3077], ["N", 0.7533, 0.266, 0.4006], ["La", 0.0622, 0.1709, 0.5887], ["N", 0.1887, 0.5401, 0.706], ["Ta", 0.444, 0.0473, 0.1855], ["La", 0.6504, 0.7936, 0.8454], ["O", 0.3049, 0.43, 0.4755], ["O", 0.2908, 0.6484, 0.0725], ["O", 0.5101, 0.2996, 0.2464], ["O", 0.6528, 0.9948, 0.7871], ["O", 0.4515, 0.8042, 0.834], ["O", 0.0188, 0.2633, 0.3935], ["La", 0.1332, 0.9803, 0.209], ["N", 0.6695, 0.4907, 0.5062], ["N", 0.6676, 0.7919, 0.0588], ["O", 0.8405, 0.8445, 0.7524], ["N", 0.7821, 0.1722, 0.1405], ["O", 0.834, 0.2614, 0.89], ["O", 0.7364, 0.6135, 0.7489], ["Ta", 0.9157, 0.2004, 0.0208], ["Ta", 0.0488, 0.6849, 0.3548], ["La", 0.3712, 0.979, 0.7833], ["La", 0.3481, 0.3235, 0.6829], ["N", 0.734, 0.1621, 0.6364], ["N", 0.304, 0.8635, 0.4304], ["N", 0.1595, 0.6535, 0.4713], ["Ta", 0.4532, 0.8083, 0.5191], ["O", 0.8785, 0.0446, 0.956], ["La", 0.5032, 0.448, 0.3834], ["Ta", 0.8858, 0.2259, 0.2992], ["O", 0.9538, 0.4867, 0.7712], ["O", 0.6286, 0.3394, 0.0072], ["O", 0.2684, 0.1902, 0.5502], ["O", 0.7836, 0.5596, 0.0723], ["N", 0.4534, 0.9703, 0.5738], ["O", 0.058, 0.1197, 0.0771], ["Ta", 0.7939, 0.9938, 0.6802], ["La", 0.042, 0.9298, 0.8625], ["O", 0.048, 0.3278, 0.9655], ["O", 0.2063, 0.045, 0.8821], ["N", 0.7678, 0.9324, 0.5229], ["O", 0.6535, 0.3911, 0.724], ["N", 0.1388, 0.7589, 0.2264], ["O", 0.0769, 0.7919, 0.6912], ["O", 0.1296, 0.301, 0.7333], ["O", 0.5529, 0.8277, 0.3851], ["La", 0.6067, 0.0657, 0.4386], ["O", 0.3149, 0.7457, 0.6292], ["O", 0.1878, 0.7714, 0.9139], ["La", 0.356, 0.728, 0.2521], ["Ta", 0.0471, 0.4373, 0.1222], ["N", 0.0681, 0.5549, 0.9906], ["O", 0.9501, 0.0435, 0.6938], ["O", 0.8345, 0.8144, 0.2855], ["O", 0.5866, 0.7152, 0.595], ["O", 0.0041, 0.8383, 0.0516], ["Ta", 0.1235, 0.7058, 0.0514], ["N", 0.925, 0.3307, 0.1634], ["La", 0.2378, 0.2632, 0.3339], ["N", 0.0423, 0.8572, 0.4393], ["Ta", 0.1106, 0.4445, 0.8281], ["O", 0.4182, 0.1811, 0.8052], ["O", 0.5333, 0.275, 0.5296], ["O", 0.5695, 0.5973, 0.9417], ["O", 0.5676, 0.6043, 0.2402], ["Ta", 0.6389, 0.6369, 0.0856], ["La", 0.7043, 0.6855, 0.3957], ["Ta", 0.6082, 0.5509, 0.6537], ["La", 0.2419, 0.2182, 0.9811], ["N", 0.4397, 0.528, 0.6636], ["La", 0.7829, 0.457, 0.8916], ["O", 0.4141, 0.639, 0.4385], ["O", 0.609, 0.0287, 0.2373], ["O", 0.3734, 0.9072, 0.1583], ["O", 0.1942, 0.9827, 0.6195], ["La", 0.6196, 0.1937, 0.8414], ["O", 0.1687, 0.0757, 0.3872], ["Ta", 0.8901, 0.9176, 0.3991]]}, "run_times": ["r²SCAN and HSE06 on the channel's crystal in our DFT code (8 atoms): 8 s on 16 vCPUs (Intel Xeon).", "melt, quench and vibrations of the glass with PET-MAD, 6 runs (93 atoms): 2,244 to 2,349 s each on 4 vCPUs (AMD EPYC).", "r²SCAN relaxation of the glass in our DFT code, 6 runs (93 atoms): 164 to 508 s each on 16 vCPUs (AMD EPYC, Intel Xeon).", "levels of the glass in our DFT code, once with HSE06 and twice with dielectric-dependent PBE0, 6 runs (93 atoms): 208 to 1,402 s each on 16 vCPUs (AMD EPYC, Intel Xeon).", "melt and quench of the insulator on the channel with PET-MAD, 10 runs (266 atoms): 954 to 1,816 s each on 16 vCPUs (AMD EPYC).", "r²SCAN relaxation of the stack in our DFT code, 10 runs (362 atoms): 222 to 765 s each on 16 vCPUs (Intel Xeon)."]}